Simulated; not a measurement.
{"material": "amorphous As₄₄Ge₂₅Se₃₁", "family": "selector and phase-change alloys", "design": {"base": "As", "second": "Se", "second_percent": 31, "third": "Ge", "third_percent": 25, "fourth": null, "fourth_percent": 0}, "nominal_atomic_percent": {"As": 44.0, "Ge": 25.0, "Se": 31.0}, "method": "One cell of this glass, which learned potentials quenched from the melt and DFT then relaxed. One cell's values scatter about the glass's. The melts were cooled under a load, which was chosen to bring six trial glasses near their measured densities. So fast a quench leaves more disorder than a real glass has, and the composition may really crystallise or unmix. VASP then calculated the cells in r²SCAN+rVV10 at one k-point, without spin. A cell counts as relaxed if no force is over 0.15 eV/Å. A learned potential proposes how the ions follow a strain or a field, and directions in which it slides are pinned. That can leave one cell's modulus a fifth too high. The moduli are Voigt's averages, an upper bound. Neighbours are counted within 0.4 Å of the sum of their covalent radii but not across four-membered rings, and their means are over the atoms. The mean bond length averages each kind of bond's median. The formation energy is from the elements' crystals and molecules, whose runs had their own cutoff and k-meshes, with no correction. The electrons' responses are plain r²SCAN's. The spectrum is of independent electrons on a finer mesh, with the empty bands raised by HSE06's shift. Tauc's line is fitted where α is 100,000 to 400,000 per cm. The index is at 1550 nm, from that spectrum alone. The index leaves out the defects' absorption, below the Tauc gap or under 0.25 eV in r²SCAN. A nearly gapless cell's index can be a fifth from the others'.", "check_against_measurements": {"summary": "Against measurements on chalcogenide films and glasses, this method's mean error, and its root-mean-square error in a change, were: density 3% low and 4% (32 cases, and 1 with no value); Young's modulus 14% low and 20% (32 cases); index 7% high and 11% (18 cases); dielectric constant κ 4% high and 24% (8 cases, and 2 with no value); Tauc gap 22% low and 29% (27 cases). Over amorphous materials of all sorts, they were 1% high and 2% for 50 bond lengths, and 1% high and 13% for 53 coordination numbers. Between like materials the Tauc gap did no better than predicting no change. There were too few cases to judge dielectric constant κ. No formation energy or thermal conductivity was compared.", "properties": {"density": {"bar": "met", "least_change_taken_as_resolved": "10%"}, "Young's modulus": {"bar": "missed, with an error in a change of 20%, against a bar of 13% and 44% for predicting no change", "least_change_taken_as_resolved": "22%"}, "refractive index": {"bar": "missed, with an error in a change of 11%, against a bar of 3.5% and 22% for predicting no change", "least_change_taken_as_resolved": "13%"}, "mean bond length": {"bar": "missed, with an error in a change of 2.7% among films, against a bar of 2% and 22% for predicting no change", "least_change_taken_as_resolved": "4%"}, "mean coordination number": {"bar": "missed, with an error in a change of 13% (15% among films), against a bar of 10% and 69% for predicting no change", "least_change_taken_as_resolved": "17%"}}, "failed": {"Tauc gap, between like materials": "an error in a change of 29%, against a bar of 9% and 24% for predicting no change"}}, "atoms_in_the_cell": {"As": 44, "Ge": 25, "Se": 31}, "density_g_per_cm3": 4.604, "youngs_modulus_gpa": 31.128, "mean_coordination": 2.94, "mean_bond_length_angstrom": 2.449, "formation_energy_ev_per_atom": -0.026, "bulk_modulus_gpa": 23.019, "shear_modulus_gpa": 12.211, "failures": [], "structure_from_the_learned_potential": {"cubic_cell_side_angstrom": 13.866, "positions_angstrom": {"As": [[9.992, 1.609, 6.401], [3.784, 0.693, 6.005], [0.366, 11.241, 10.051], [1.247, 5.355, 7.14], [12.046, 6.804, 9.378], [7.323, 7.393, 4.012], [12.7, 9.663, 11.135], [5.275, 10.557, 5.841], [5.577, 1.975, 0.393], [12.451, 12.999, 12.78], [7.191, 9.891, 7.251], [3.791, 8.521, 8.751], [6.478, 5.711, 1.387], [4.287, 8.212, 0.742], [7.103, 12.084, 9.556], [8.426, 0.979, 2.976], [10.735, 11.278, 9.065], [0.008, 10.44, 7.775], [13.311, 10.694, 13.357], [3.622, 8.041, 3.104], [2.329, 12.772, 5.17], [1.393, 2.847, 7.401], [1.912, 10.906, 13.097], [9.063, 12.823, 8.181], [8.053, 3.088, 6.407], [6.497, 0.146, 1.701], [11.393, 7.534, 13.543], [10.024, 1.206, 8.843], [8.199, 10.616, 11.168], [7.521, 7.727, 0.391], [12.178, 12.104, 7.042], [3.616, 3.457, 5.398], [6.564, 1.368, 8.722], [4.173, 5.749, 0.518], [12.472, 10.984, 3.162], [3.305, 9.217, 6.451], [13.793, 2.266, 5.508], [0.29, 7.692, 10.559], [2.675, 5.805, 5.181], [2.125, 8.432, 13.334], [13.001, 3.968, 12.119], [12.445, 0.745, 8.771], [9.013, 8.072, 2.37], [6.168, 7.902, 8.236]], "Ge": [[11.078, 10.81, 5.172], [6.873, 0.25, 10.903], [11.683, 3.401, 6.293], [12.545, 6.324, 11.717], [0.349, 1.93, 0.584], [4.602, 5.837, 11.973], [2.251, 11.331, 7.144], [12.32, 12.735, 10.312], [5.241, 3.257, 9.48], [8.529, 10.497, 2.52], [7.466, 3.652, 0.408], [6.896, 1.875, 4.654], [13.748, 2.794, 9.496], [13.796, 13.582, 5.488], [1.818, 9.59, 2.632], [4.214, 0.448, 8.433], [9.223, 6.683, 12.838], [3.199, 6.078, 8.519], [8.544, 8.269, 5.962], [5.636, 9.235, 3.836], [7.887, 12.882, 13.843], [11.488, 4.009, 0.163], [7.123, 8.496, 10.389], [8.793, 5.081, 5.035], [1.664, 3.047, 3.899]], "Se": [[0.379, 9.962, 4.466], [11.259, 4.969, 4.674], [12.811, 13.338, 3.294], [10.902, 8.543, 5.74], [0.624, 0.42, 12.62], [2.041, 1.459, 2.168], [2.641, 5.324, 10.727], [6.205, 10.866, 2.228], [6.555, 11.15, 12.821], [5.168, 8.15, 11.713], [5.33, 3.41, 3.648], [5.009, 0.633, 12.374], [2.323, 11.611, 1.494], [9.769, 11.72, 0.875], [0.58, 8.112, 1.242], [1.152, 5.285, 3.374], [11.899, 4.319, 8.616], [8.882, 6.924, 10.521], [6.28, 4.284, 11.354], [8.928, 3.218, 2.269], [9.386, 4.183, 12.714], [8.773, 6.281, 7.213], [5.186, 4.897, 7.785], [1.002, 4.056, 13.59], [11.617, 5.963, 1.472], [3.456, 12.168, 9.109], [5.911, 13.672, 5.36], [8.842, 0.527, 12.224], [3.179, 2.118, 9.821], [8.892, 11.598, 4.635], [11.976, 2.078, 1.446]]}}, "structure_relaxed_by_dft": {"cubic_cell_side_angstrom": 13.971, "positions_angstrom": {"As": [[10.192, 1.678, 6.501], [3.813, 0.645, 5.999], [0.301, 11.236, 10.048], [1.37, 5.48, 7.181], [12.103, 6.824, 9.425], [7.265, 7.535, 4.014], [12.765, 9.598, 11.104], [5.267, 10.702, 5.923], [5.686, 1.95, 0.505], [12.523, 12.961, 12.873], [7.226, 10.036, 7.282], [3.824, 8.663, 8.851], [6.557, 5.765, 1.4], [4.218, 8.274, 0.789], [7.141, 12.233, 9.638], [8.607, 0.965, 3.013], [10.683, 11.422, 9.161], [13.89, 10.522, 7.752], [13.322, 10.587, 13.352], [3.595, 8.164, 3.178], [2.394, 12.837, 5.161], [1.516, 2.949, 7.451], [1.843, 10.827, 13.186], [9.11, 13.069, 8.262], [8.219, 3.108, 6.427], [6.694, 0.106, 1.713], [11.513, 7.47, 13.565], [10.182, 1.332, 8.966], [8.26, 10.725, 11.212], [7.615, 7.764, 0.399], [12.081, 12.166, 7.152], [3.776, 3.408, 5.421], [6.614, 1.421, 8.797], [4.245, 5.795, 0.542], [12.527, 11.178, 3.248], [3.297, 9.331, 6.543], [0.063, 2.315, 5.564], [0.323, 7.675, 10.606], [2.95, 5.842, 5.312], [2.007, 8.353, 13.539], [13.021, 3.852, 12.074], [12.599, 0.756, 8.844], [9.047, 8.165, 2.455], [6.167, 8.064, 8.28]], "Ge": [[11.08, 10.899, 5.24], [6.935, 0.293, 11.001], [11.892, 3.479, 6.266], [12.703, 6.264, 11.756], [0.316, 1.851, 0.581], [4.678, 5.932, 12.09], [2.173, 11.45, 7.177], [12.404, 12.815, 10.375], [5.256, 3.289, 9.573], [8.535, 10.598, 2.533], [7.532, 3.661, 0.457], [7.05, 1.85, 4.702], [13.93, 2.91, 9.535], [13.967, 13.707, 5.673], [1.747, 9.679, 2.7], [4.232, 0.462, 8.454], [9.295, 6.687, 12.934], [3.252, 6.184, 8.656], [8.539, 8.318, 5.997], [5.619, 9.4, 3.886], [8.003, 12.96, 13.899], [11.548, 3.98, 0.114], [7.163, 8.575, 10.45], [8.868, 5.117, 5.0], [1.752, 3.14, 3.937]], "Se": [[0.291, 10.046, 4.528], [11.339, 5.026, 4.669], [13.019, 13.489, 3.389], [10.881, 8.57, 5.602], [0.645, 0.214, 12.812], [2.034, 1.512, 2.198], [2.708, 5.384, 10.859], [6.207, 10.972, 2.226], [6.603, 11.283, 12.892], [5.278, 8.239, 11.853], [5.487, 3.349, 3.637], [5.084, 0.814, 12.473], [2.194, 11.657, 1.442], [9.845, 11.768, 0.886], [0.509, 8.134, 1.395], [1.422, 5.435, 3.47], [12.02, 4.385, 8.652], [8.928, 6.99, 10.612], [6.29, 4.306, 11.482], [9.042, 3.213, 2.265], [9.373, 4.199, 12.822], [8.745, 6.306, 7.217], [5.265, 5.006, 7.941], [0.947, 3.923, 13.54], [11.684, 5.958, 1.439], [3.199, 12.408, 9.184], [6.017, 13.781, 5.468], [8.946, 0.535, 12.3], [3.208, 2.11, 9.91], [8.904, 11.72, 4.645], [12.03, 2.002, 1.38]]}}, "run_times": ["melt and quench on a learned NEP in LAMMPS, and an anneal on PET-MAD-S 1.6, 6 runs (100 atoms): 844 to 955 s each on 4 vCPUs (AMD EPYC, Intel Xeon).", "r²SCAN+rVV10 relaxation in VASP, 6 runs (100 atoms): 279 to 1,085 s each on 16 vCPUs (AMD EPYC, Intel Xeon).", "r²SCAN response to a field in VASP, 3 runs (100 atoms): 2,195 to 3,409 s each on 16 vCPUs (AMD EPYC).", "r²SCAN+rVV10 force constants in VASP, 3 runs (100 atoms): 525 to 722 s each on 16 vCPUs (AMD EPYC).", "r²SCAN+rVV10 elastic constants in VASP, 6 runs (100 atoms): 613 to 1,067 s each on 16 vCPUs (AMD EPYC).", "HSE06 levels in VASP, 4 runs (100 atoms): 157 to 270 s each on 16 vCPUs (AMD EPYC, Intel Xeon).", "r²SCAN optical spectrum in VASP, 4 runs (100 atoms): 385 to 721 s each on 16 vCPUs (AMD EPYC, Intel Xeon).", "r²SCAN response to a field in VASP, with no result: 91 s on 16 vCPUs (AMD EPYC)."]}